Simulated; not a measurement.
{"formula": "Mg2SnSiP4", "space_group": "I-4", "property": "Seebeck coefficient against doping and temperature", "of": {"carriers": "holes"}, "method": {"name": "Boltzmann equation at a constant relaxation time, on HSE06's bands with spin–orbit coupling, as our own script fitted them to its levels and r²SCAN's", "program": "The DFT code and BoltzTraP2 26.3.1"}, "notes": ["BoltzTraP2 interpolated the bands from 364 k-points that symmetry leaves distinct, and misses further points near the edges by about 1 meV.", "Each mass is that of one parabolic band with as many holes and the same conductivity or Seebeck coefficient.", "The values without an axis are for grains of all orientations side by side.", "While one sign of carrier conducts, the coefficient depends on how the relaxation time changes with energy, and not on its length. The second set of values has scattering in proportion to the density of states, which in doped crystals missed measurements by more, nearly always falling short, and sometimes had the wrong sign.", "Doping only moves the Fermi level in the static crystal's bands, which is crude at 10²¹ per cm³. Phonon drag and polarons are left out, and whether the crystal can be so doped or so heated isn't calculated.", "The remaining notes are on the crystal's structure and ground state.", "The gap in r²SCAN is typically 20 to 30% too narrow, by our tests."], "caution": "Some of these results are doubtful; see the notes after them.", "values": {"net_doping_per_cm3": [1e+18, 1e+19, 1e+20, 1e+21], "seebeck_coefficient_microvolt_per_K": {"300 K": [572, 379, 207, 83], "600 K": [703, 505, 312, 145], "900 K": [764, 565, 369, 184]}, "seebeck_coefficient_with_scattering_by_density_of_states_microvolt_per_K": {"300 K": [420, 233, 105, 23], "600 K": [580, 383, 201, 64], "900 K": [664, 466, 273, 110]}, "seebeck_coefficient_by_axis_microvolt_per_K": {"a": {"300 K": [578, 384, 207, 84], "600 K": [702, 504, 311, 143], "900 K": [762, 564, 368, 182]}, "c": {"300 K": [561, 370, 207, 83], "600 K": [703, 506, 314, 147], "900 K": [766, 568, 371, 186]}}, "conductivity_over_relaxation_time_1e18_per_ohm_m_s": {"300 K": [0.039, 0.38, 3.7, 32], "600 K": [0.033, 0.33, 3.2, 28], "900 K": [0.027, 0.27, 2.6, 23]}, "conductivity_over_relaxation_time_by_axis_1e18_per_ohm_m_s": {"a": {"300 K": [0.036, 0.36, 3.5, 30], "600 K": [0.031, 0.31, 3.0, 26], "900 K": [0.025, 0.25, 2.4, 22]}, "c": {"300 K": [0.045, 0.44, 4.1, 37], "600 K": [0.037, 0.37, 3.6, 32], "900 K": [0.03, 0.3, 3.0, 27]}}, "fermi_level_below_the_valence_band_top_eV": {"300 K": [-0.09, -0.02, 0.05, 0.17], "600 K": [-0.26, -0.14, -0.02, 0.14], "900 K": [-0.47, -0.29, -0.11, 0.09]}, "conductivity_mass_in_electron_masses": {"300 K": [0.73, 0.73, 0.76, 0.87], "600 K": [0.86, 0.86, 0.88, 1.0], "900 K": [1.1, 1.1, 1.1, 1.2]}, "seebeck_mass_in_electron_masses": {"300 K": [1.8, 1.9, 2.2, 2.9], "600 K": [2.5, 2.5, 2.6, 2.9], "900 K": [2.7, 2.7, 2.7, 2.8]}, "highest_power_factor_over_relaxation_time_1e10_W_per_m_K2_s": {"300 K": 22, "600 K": 59, "900 K": 79}, "doping_at_that_power_factor_per_cm3": {"300 K": 1e+21, "600 K": 1e+21, "900 K": 1e+21}, "seebeck_coefficient_at_that_power_factor_microvolt_per_K": {"300 K": 83, "600 K": 145, "900 K": 184}, "with_a_coefficient_of_at_least_100_microvolt_per_K": {"highest_power_factor_over_relaxation_time_1e10_W_per_m_K2_s": {"300 K": 22}, "doping_at_that_power_factor_per_cm3": {"300 K": 6e+20}, "seebeck_coefficient_at_that_power_factor_microvolt_per_K": {"300 K": 101}}, "gap_of_these_bands_eV": 2.33}, "structure": {"cell": {"a": 5.8, "c": 10.888}, "sites": [["Mg", "2a", 0, 0, 0], ["Mg", "2c", 0, 0.5, 0.25], ["Sn", "2b", 0, 0, 0.5], ["Si", "2d", 0, 0.5, 0.75], ["P", "8g", 0.2287, 0.273, 0.8661]], "relaxed_in": "r²SCAN", "starting_structure": "a calculated one from the Open Quantum Materials Database"}, "ground_state": {"method": "r²SCAN", "program": "dft", "energy_above_hull_meV_per_atom": 4, "magnetic_order": "none"}, "notes_on_the_results": {"notes": ["The bands are r²SCAN's, corrected by a fit to HSE06's own levels at 56 k-points. Near the edges the fit misses a point that is left out of it by about 3 meV, on average.", "The bands have a gap of 2.33 eV, against a gap of 1.96 eV in r²SCAN with spin–orbit coupling.", "Within 0.3 eV of their top, the valence bands have maxima at Γ (one valley), at Γ (one valley, 0.08 eV lower), at Γ (one valley, 0.14 eV lower) and at a point near k = (0.56, 0.06, 0) (4 valleys, 0.21 eV lower). Here k is in the reciprocal axes of the conventional cell. Valleys with a barrier of under 15 meV between them count as one.", "The highest power factor is sought among the dopings of 10¹⁷ to 10²¹ per cm³ that give the coefficient the carriers' own sign, and leave the Fermi level within 0.5 eV of the gap. At 300, 600 and 900 K it is still rising at one of those limits. At 300 K its coefficient is under 100 μV/K in size, so the carriers' own conduction of heat would leave a poor thermoelectric."], "on_the_method": {"known_error": "In our only tests with gaps over 1 eV in r²SCAN, on three oxides and TiCoSb, whose gaps reach 2.2 eV, it fell short of all 14 measured coefficients, typically by a third."}}, "run_times": {"this_property": ["r²SCAN+SOC single point with band energies, 4 runs (8 atoms, 4×4×4 k-mesh): from 17 s (bands at 34 k-points) to 28 s (bands at 150 k-points) on 16 vCPUs (AMD EPYC), summing to 93 s.", "r²SCAN+SOC single point with band energies, 2 runs (8 atoms, 4×4×4 k-mesh): 16 s (bands at 8 k-points) and 17 s (bands at 4 k-points) on 4 vCPUs (AMD EPYC).", "Gaussian-process model of a hybrid's correction to the bands, 3 runs: 2 to 3 s each on 4 vCPUs (AMD EPYC), summing to 7 s.", "HSE06+SOC single point with band energies, 2 runs (8 atoms, 32 k-points, light settings): 2.7 min (bands at 28 k-points) and 3.2 min (bands at 20 k-points) on 16 vCPUs.", "BoltzTraP2, band interpolation and Boltzmann transport (8 atoms, 16 bands, 364 irreducible k-points): 9 s on 4 vCPUs (AMD EPYC).", "BoltzTraP2, band interpolation and search for valleys (8 atoms, 16 bands, 364 irreducible k-points): 4 s on 4 vCPUs (AMD EPYC).", "Together these used 2.0 vCPU-hours."]}}